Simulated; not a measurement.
{"formula": "Cs2LiInBi2", "space_group": "Ibam", "property": "band gap", "method": {"name": "HSE06, without phonons or spin–orbit coupling, but for the values that name the coupling", "program": "dft", "known_error": "In our tests on 56 compounds of Tl, Pb or Bi, HSE06 without spin–orbit coupling missed the measured gap by 0.5 eV on average, and was usually too wide."}, "notes": ["The change that spin–orbit coupling makes to the gap is from HSE06 made self-consistent with it.", "The gap with the coupling is the one to compare with measurement.", "In our tests on 16 gaps under 4 eV, HSE06 with the coupling was 0.2 eV narrower than measured on average, and it can be 1 eV narrower in an ionic crystal.", "Coordinates of k are in the reciprocal axes of the conventional cell."], "caution": "Some of these results are doubtful; see the notes after them.", "structure": {"cell": {"a": 7.191, "b": 17.571, "c": 7.243}, "sites": [["Cs", "8j", 0.2412, 0.1716, 0], ["Li", "4a", 0, 0, 0.25], ["In", "4b", 0.5, 0, 0.25], ["Bi", "8j", 0.2411, 0.4074, 0]], "relaxed_in": "r²SCAN+rVV10", "starting_structure": "a calculated one, made by putting other elements into a structure from the Materials Project or the Crystallography Open Database and relaxing it with the learned potential PET-OMat"}, "values": {"band_gap_eV": 0.79, "gap_type": "indirect", "valence_top_at": "zone-boundary point k = (0, 1, 0)", "conduction_bottom_at": "Γ", "least_direct_gap_eV": 0.89, "least_direct_gap_at": "Γ", "band_gap_with_spin_orbit_eV": 0.16, "least_direct_gap_with_spin_orbit_eV": 0.28}, "ground_state": {"method": "r²SCAN+rVV10", "program": "dft", "energy_above_hull_meV_per_atom": 0, "band_gap_eV": 0.57, "band_gap_with_spin_orbit_eV": 0.0, "magnetic_order": "none"}, "notes_on_the_results": {"notes": ["In so narrow a gap the coupling may have inverted the bands, which this calculation doesn't check."]}, "run_times": {"this_property": ["HSE06 single point with band energies, 3 runs (12 atoms): from 11 s (9 k-points, bands at 8 k-points) to 18 s (3×3×3 k-mesh, bands at 7 k-points) on 16 vCPUs (AMD EPYC), summing to 46 s.", "HSE06+SOC single point with band energies, 3 runs (12 atoms, 3×3×3 k-mesh): from 91 s (bands at 4 k-points) to 4.7 min (bands at 7 k-points) on 32 vCPUs, summing to 8.2 min.", "Together these used 4.6 vCPU-hours."]}}